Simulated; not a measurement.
{"formula": "SrPdP", "space_group": "P6_3/mmc", "property": "vacancy", "of": {"defect": "Pd vacancy", "charge": 0}, "method": {"name": "r²SCAN supercell, relaxed in a fixed cell", "program": "dft", "known_error": "In 25 pure metals the vacancy's energy was 0.3 eV from the measured one on average and up to 1.1 eV off; no alloy or metallic compound was checked, and of magnetic compounds only two oxides, whose O vacancies were 0.3 and 0.9 eV too high."}, "notes": ["It is in a supercell of 48 atoms that repeats every 10.9 Å.", "In the compound the chemical potential of Pd is at most its element's, and wherever it is lower, the vacancy costs less by as much."], "values": {"formation_energy_with_its_atom_put_in_its_element_eV": 1.35, "the_same_with_no_atom_moved_eV": 1.52, "element_as": "fcc Pd (space group Fm-3m, ferromagnetic in r²SCAN, unlike the real metal; the moments lower that metal by about 10 meV per Pd atom)", "change_of_net_moment_muB": 0.0}, "structure": {"cell": {"a": 4.135, "c": 8.932}, "sites": [["Sr", "2a", 0, 0, 0], ["Pd", "2c", "1/3", "2/3", 0.25], ["P", "2d", "1/3", "2/3", 0.75]], "relaxed_in": "r²SCAN", "starting_structure": "a calculated one from the Materials Cloud three-dimensional crystals database, as copied in the data set Massive Atomic Diversity"}, "ground_state": {"method": "r²SCAN", "program": "dft", "energy_above_hull_meV_per_atom": 0, "magnetic_order": "none"}, "notes_on_the_results": {"notes": ["Relaxing moves the nearest atoms: 3 P by 0.11 Å outwards on average.", "A learned potential (PET-OMat) gave DFT its first guess, and found no other low minimum by pushing the atoms around this vacancy."]}, "run_times": {"this_property": ["The learned potential PET-OMat, relaxations of a supercell with a vacancy (47 atoms, 1 defect position): 34 s on 16 vCPUs (AMD EPYC).", "r²SCAN relaxation in a fixed cell, 2 runs (16 k-points): 35 s (47 atoms, 5 steps) and 40 s (48 atoms, 4 steps) on 16 vCPUs (AMD EPYC).", "r²SCAN single point, 4 runs (47 atoms): from 20 s (16 k-points) to 1.9 min (128 k-points) on 16 vCPUs (AMD EPYC), summing to 3.8 min.", "r²SCAN single point, 2 runs (6 atoms): 7 s (128 k-points) and 20 s (1,024 k-points) on 4 vCPUs (AMD EPYC).", "Together these used 91 vCPU-minutes.", "Its runs, timed or not, include those on the perfect crystal, but not any shared ones behind its element's energy."]}}